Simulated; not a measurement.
{"formula": "NdSiBO5", "space_group": "P3_1", "property": "refractive index and optical absorption", "method": {"name": "r²SCAN by independent particles, moved to HSE06's gap, without excitons, local fields, phonons or spin–orbit coupling", "program": "our DFT code", "known_error": "We have no test with 4f electrons held in the core, and in our tests on 54 other crystals with direct gaps over 1.2 eV, it missed the refractive index measured below the gap by 3% on average."}, "notes": ["The 4f electrons of Nd are held in the core, so every transition from or to them is missing, and the real crystal can absorb light below these onsets.", "The onsets share the error of HSE06's gap. In our tests on 19 crystals other than halides to which it gave over 6 eV, HSE06 missed the measured gap, mostly an edge of absorption, by 0.65 eV on average, and was usually too narrow.", "The remaining notes are on the crystal's structure and ground state.", "Nd is calculated as trivalent, with its 4f electrons held in the core, so their moment and levels are left out. Its PAW file is pslibrary's, regenerated with an added f projector that was set by agreement with VASP.", "The gap in r²SCAN is usually too narrow, but the 4f levels that are left out, above all Pr's and Tb's, can really lie inside a wide gap, and make the real one narrower still."], "caution": "The crystal's structure or ground state is in some doubt; see the notes after the results.", "structure": {"cell": {"a": 6.831, "c": 6.623}, "sites": [["Nd", "3a", 0.0007, 0.4169, 0], ["Si", "3a", 0.4167, -0.0017, 0.1643], ["B", "3a", 0.1162, 0.1, 0.3626], ["O", "3a", 0.0673, 0.0127, 0.5655], ["O", "3a", 0.1395, 0.3315, 0.3491], ["O", "3a", 0.1481, 0.6043, 0.6647], ["O", "3a", 0.3514, 0.1557, 0.3082], ["O", "3a", 0.5252, 0.3903, 0.6676]], "relaxed_in": "r²SCAN", "starting_structure": "a calculated one from the Materials Project"}, "values": {"refractive_index_at_long_wavelengths": 1.75, "electronic_permittivity": 3.08, "refractive_index_at_589_nm": 1.77, "refractive_index_at_589_nm_by_polarisation": {"across c": 1.76, "along c": 1.79}, "birefringence_at_long_wavelengths": 0.021, "birefringence_at_589_nm": 0.023, "abbe_number": 68, "onset_of_direct_absorption_at_1_per_μm_eV": 7.64, "onset_above_band_gap_eV": 0.43, "onset_of_direct_absorption_at_10_per_μm_eV": 7.91, "direct_absorption_at_589_nm_per_μm": 0, "efficiency_of_an_ideal_solar_cell_0.5_μm_thick_by_direct_absorption_percent": 0.0}, "ground_state": {"method": "r²SCAN", "program": "our DFT code", "energy_above_hull_meV_per_atom": 0, "magnetic_order_without_4f_moments": "none"}, "notes_on_the_results": {"notes": ["Every transition is moved up by 1.15 eV, which makes the least direct gap 7.25 eV, as in HSE06. The band gap in HSE06 is 7.21 eV, and without phonons nothing is absorbed between the two.", "The transition across r²SCAN's least direct gap, at Γ, is forbidden or nearly so: its Kane energy 2|p|²/m is under 0.01 eV. The first transition at that point whose mean Kane energy is 1 eV or more lies 0.59 eV higher.", "Direct absorption that is under 1 per μm, but can still matter in a thick piece, begins at the least direct gap of 7.25 eV.", "Some polarisation reaches 1 per μm at 7.37 eV, and at 7.66 eV all of them do, a spread of 0.29 eV. By axis, it is first reached at 7.66 eV across c and 7.37 eV along c. In between, the strongest absorption falls back to 1.4 per μm, at 7.62 eV.", "Up to 14 eV, the mean ε₂, smoothed by 0.1 eV, has a peak of 4.3 at 9.8 eV.", "The remaining notes are on the crystal's structure and ground state.", "Learned potentials relaxed some other structures of this formula and put them higher, and DFT didn't calculate them, so one may still be lower."]}, "run_times": {"this_property": ["Our DFT code, HSE06 single point with band energies (24 atoms, 3×3×3 k-mesh, bands at 3 k-points): 55 s on 16 vCPUs (AMD EPYC).", "Our DFT code, r²SCAN single point with independent-particle optics (24 atoms, 80 k-points, 154 bands, k·p interpolation between the k-points): 1.9 min on 4 vCPUs (Intel Xeon).", "Our DFT code, r²SCAN single point with independent-particle optics (24 atoms, 80 k-points, 1 k-point for the optics, 60 empty bands): 66 s on 4 vCPUs (Intel Xeon).", "Together these used 27 vCPU-minutes."]}}